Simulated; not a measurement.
{"formula": "SrZnF4", "space_group": "P2_1/c", "property": "orbital make-up of the electronic states", "method": {"name": "r²SCAN, with Löwdin's projections of the states", "program": "our DFT code", "known_error": "In our tests on 61 crystals, our DFT code and VASP agreed within 0.05 eV on a centre and 1 point on a share nine times in ten, but another choice of orbitals often changes a share by 10 to 60% of itself, and typically moves a centre by 0.1 eV, or by 0.3 for an early metal's d and 0.7 for a metal's p."}, "notes": ["Our DFT code projects the states on free atoms' orbitals, made orthogonal by Löwdin's method, and our own script averages over energy, so counts and shares are approximate.", "A shell's centre is the mean energy of the middle 80% of its filled states, over all its element's atoms, and its marks are the means around their 10% and 90% points. Its count includes its share of the bonds, so a formally empty shell has one too.", "What a shell has below the lowest energy that is counted, as in the 2s bands of N, O and F, is left out, so its count can be short.", "In our tests against measurement (in arXiv:1505.05245 and arXiv:2007.11150), r²SCAN put the d states of Zn and Cd 1.6 to 3.2 eV too high.", "Energies are from the valence-band top, and states are counted down to −12 eV, or −17 for Zn 3d. A shell may have gaps between its marks, so its centre is a mean and needn't be a level. Weight in a distant band can pull a mark far out, and the centre too.", "The shares of the highest filled and the lowest empty state are means over any states that are degenerate with them. Those within 0.3 eV can differ, since a flatter band nearby can outweigh that state.", "The empty d shell of Sr is projected on for the shares, and not for the counts.", "The d shell of Sr is wide enough to take in part of the neighbours' states, so its weight in the filled states can be too high.", "The remaining notes are on the crystal's structure and ground state.", "The gap of a halide in r²SCAN is typically 25 to 35% too narrow, by our tests."], "caution": "Some of these results are doubtful; see the notes after them.", "structure": {"cell": {"a": 5.372, "b": 5.622, "c": 5.48, "beta": 94.97}, "sites": [["Sr", "2a", 0, 0, 0], ["Zn", "2d", 0.5, 0, 0.5], ["F", "4e", 0.1862, 0.1418, 0.3931], ["F", "4e", 0.3426, 0.7027, 0.2697]], "relaxed_in": "r²SCAN", "starting_structure": "a calculated one from the Alexandria database"}, "values": {"filled_shells": {"Zn 3d": {"electrons_per_atom": 10.0, "centre_eV": -2.95, "lower_mark_eV": -4.3, "upper_mark_eV": -0.8}, "F 2p": {"electrons_per_atom": 5.8, "centre_eV": -2.28, "lower_mark_eV": -4.1, "upper_mark_eV": -0.9}}, "shares_within_0.3_eV_of_the_valence_band_top_percent": {"F 2p": 60, "Zn 3d": 38, "Sr 4d": 1, "the rest": 1}, "shares_within_0.3_eV_of_the_conduction_band_bottom_percent": {"F 2p": 6, "Sr 4d": 1, "Zn 3d": 1, "the rest": 93}, "shares_of_the_highest_filled_state_percent": {"F 2p": 59, "Zn 3d": 40, "the rest": 1}, "shares_of_the_lowest_empty_state_percent": {"F 2p": 4, "Zn 3d": 1, "the rest": 95}}, "ground_state": {"method": "r²SCAN", "program": "our DFT code", "energy_above_hull_meV_per_atom": 52, "magnetic_order": "none"}, "notes_on_the_results": {"notes": ["The rest of the states lies in shells that aren't named, such as most elements' outer s, or in no orbital, as between the atoms. At the conduction-band bottom it is so large that the named shells are a poor description. Most metals' empty p shells aren't projected on, so their neighbours' counts and shares take in part of that weight.", "The remaining notes are on the crystal's structure and ground state.", "Another structure of this formula, one built by analogy with a form of BaZnF₄, in space group Cmc2_1, lies 37 meV per atom below the crystal.", "Another structure of this formula, a measured one (COD 1529059) in space group I4_1/a, lies 35 meV per atom below the crystal."]}, "run_times": {"this_property": ["Our DFT code, r²SCAN single point with density of states, 2 runs (12 atoms, 5×5×5 k-mesh, 1,100-point k-mesh for the density of states): 14 to 15 s each on 16 vCPUs (AMD EPYC).", "Of these, the runs added for the analysis of the shells (methods run: r²SCAN) used 3.7 vCPU-minutes.", "Of these, the runs added for the analysis of the band edges (methods run: r²SCAN) used 4.0 vCPU-minutes.", "A calculation may also rest on runs that weren't added for it."]}}